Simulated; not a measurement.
{"material": "Sc3MgRu2", "structure_type": "space group P4/mmm", "space_group": "P4/mmm (123)", "method": "Plane-wave PAW DFT, on a perfect, fully ordered crystal. r²SCAN, PBEsol and RPBE each relaxed it at 0 K within its space group, and searched its primitive cell for a lower electronic or magnetic state. Each keeps its own lattice. The main method is r²SCAN, whose lattice and moments any further method takes, with no such search. Spin–orbit coupling is left out unless it's named. Each film or square line is a flawless single crystal at 295 K, with the bulk's bands, and with walls that are assumed to scatter every electron diffusely. Grain boundaries, liners, surface states and confinement are left out, so the narrowest widths only show that model's limit. It's solved in the relaxation-time approximation, in which each state takes the transport time of the nearest patch of the Fermi surface in the bulk's full Boltzmann solution for scattering by phonons. A mean is over 192 evenly spread orientations, as for long grains in series.", "lab_check": "This model passed its lab check on elemental metals' films. With diffuse faces the main method differed from 16 measured rises in resistivity of thin single-crystal films, of 6 elemental metals and nearly all from one laboratory, by 39% on average (12 too low), where our limit for passing is 50%, and gave about half of the one magnet's. It differed from 12 less certain values by a factor of 1.5 on average. An earlier study of this model missed a stricter limit on more films. Lines are unchecked. No compound has a firm check.", "conventional_cell_by_method": {"r²SCAN": {"a_A": 3.2407, "c_A": 10.7949}, "PBEsol": {"a_A": 3.2071, "c_A": 10.7428}, "RPBE": {"a_A": 3.2787, "c_A": 10.9671}}, "primitive_cell_in_r²SCAN": {"vectors_A": [[3.2407, 0.0, 0.0], [0.0, 3.2407, 0.0], [0.0, 0.0, 10.7949]], "fractional_sites": [["Sc", 0.0, 0.0, 0.0], ["Sc", 0.0, 0.0, 0.285], ["Sc", 0.0, 0.0, 0.715], ["Mg", 0.5, 0.5, 0.5], ["Ru", 0.5, 0.5, 0.1522], ["Ru", 0.5, 0.5, 0.8478]]}, "largest_difference_from_a_fuller_solution_on_the_Cartesian_axes_at_5_to_20_nm_percent": {"r²SCAN": 0.3, "PBEsol": 0.7, "RPBE": 0.8, "r²SCAN with spin–orbit coupling": 0.5}, "widths_nm": [2, 3, 4, 5, 7, 10, 15, 20, 30, 50], "mean_resistivity_uohm_cm": {"r²SCAN": {"bulk": 11.8, "film": [42.4, 33.0, 28.1, 25.0, 21.3, 18.4, 16.1, 15.0, 13.9, 13.0], "line": [78.1, 56.1, 45.0, 38.3, 30.6, 24.8, 20.3, 18.0, 15.8, 14.1]}, "PBEsol": {"bulk": 12.3, "film": [42.0, 32.9, 28.1, 25.1, 21.6, 18.8, 16.5, 15.4, 14.3, 13.5], "line": [76.8, 55.4, 44.7, 38.1, 30.7, 25.0, 20.6, 18.4, 16.2, 14.6]}, "RPBE": {"bulk": 12.8, "film": [43.9, 34.4, 29.3, 26.2, 22.4, 19.5, 17.2, 16.0, 14.9, 14.0], "line": [80.0, 57.7, 46.5, 39.7, 31.8, 25.9, 21.4, 19.1, 16.8, 15.1]}, "r²SCAN with spin–orbit coupling": {"bulk": 12.3, "film": [43.3, 33.8, 28.8, 25.6, 21.9, 19.0, 16.7, 15.5, 14.4, 13.5], "line": [79.4, 57.1, 45.9, 39.1, 31.3, 25.5, 20.9, 18.6, 16.4, 14.6]}}, "least_and_most_of_the_orientations_tried_in_r²SCAN_uohm_cm": {"film": {"5 nm": [14.4, 32.8], "10 nm": [12.5, 22.5], "20 nm": [11.5, 17.2]}, "line": {"5 nm": [19.5, 45.3], "10 nm": [15.0, 28.0], "20 nm": [12.7, 19.5]}}, "by_top_face_in_r²SCAN_uohm_cm": {"(001), with the current along [100]": {"film": {"5 nm": 17.5, "10 nm": 15.4, "20 nm": 14.0}, "line": {"5 nm": 28.2, "10 nm": 20.5, "20 nm": 16.5}}, "(001), with the current at right angles to [100]": {"film": {"5 nm": 17.5, "10 nm": 15.4, "20 nm": 14.0}, "line": {"5 nm": 28.2, "10 nm": 20.5, "20 nm": 16.5}}, "(100), with the current along [010]": {"film": {"5 nm": 20.6, "10 nm": 16.9, "20 nm": 14.8}, "line": {"5 nm": 28.2, "10 nm": 20.5, "20 nm": 16.5}}, "(100), with the current at right angles to [010]": {"film": {"5 nm": 14.4, "10 nm": 12.5, "20 nm": 11.5}, "line": {"5 nm": 19.5, "10 nm": 15.0, "20 nm": 12.7}}, "(110), with the current along [1-10]": {"film": {"5 nm": 32.8, "10 nm": 22.5, "20 nm": 17.2}, "line": {"5 nm": 38.8, "10 nm": 25.4, "20 nm": 18.7}}, "(110), with the current at right angles to [1-10]": {"film": {"5 nm": 16.0, "10 nm": 13.2, "20 nm": 11.7}, "line": {"5 nm": 19.9, "10 nm": 15.4, "20 nm": 12.9}}, "(101), with the current along [010]": {"film": {"5 nm": 21.6, "10 nm": 17.3, "20 nm": 14.9}, "line": {"5 nm": 28.6, "10 nm": 20.8, "20 nm": 16.7}}, "(101), with the current at right angles to [010]": {"film": {"5 nm": 21.3, "10 nm": 15.8, "20 nm": 13.0}, "line": {"5 nm": 26.2, "10 nm": 18.3, "20 nm": 14.3}}, "(111), with the current along [1-10]": {"film": {"5 nm": 32.3, "10 nm": 22.3, "20 nm": 17.1}, "line": {"5 nm": 39.2, "10 nm": 25.7, "20 nm": 18.8}}, "(111), with the current at right angles to [1-10]": {"film": {"5 nm": 18.7, "10 nm": 14.6, "20 nm": 12.4}, "line": {"5 nm": 24.3, "10 nm": 17.3, "20 nm": 13.8}}}, "mean_resistivity_of_a_10_nm_line": {"range_across_methods_as_percent_of_their_mean": 4.5, "over_copper's_in_the_same_functional": {"r²SCAN": 3.05, "PBEsol": 3.11, "RPBE": 2.99, "r²SCAN with spin–orbit coupling": 3.13}}, "mean_resistivity_of_a_5_nm_line": {"range_across_methods_as_percent_of_their_mean": 3.9, "over_copper's_in_the_same_functional": {"r²SCAN": 2.64, "PBEsol": 2.66, "RPBE": 2.57, "r²SCAN with spin–orbit coupling": 2.7}}, "run_times": ["r²SCAN relaxation of the crystal, with a search for lower electronic states, in the DFT code (6 atoms): 112 s on 32 vCPUs (Intel Xeon).", "PBEsol relaxation of the crystal, with a search for lower electronic states, in the DFT code (6 atoms): 50 s on 32 vCPUs (AMD EPYC).", "RPBE relaxation of the crystal, with a search for lower electronic states, in the DFT code (6 atoms): 55 s on 32 vCPUs (AMD EPYC 9755).", "r²SCAN phonons and phonon-limited resistivity, in the DFT code (6 atoms): 1,107 s on 32 vCPUs (AMD EPYC 9755).", "PBEsol phonons and phonon-limited resistivity, in the DFT code (6 atoms): 1,086 s on 32 vCPUs (Intel Xeon).", "RPBE phonons and phonon-limited resistivity, in the DFT code (6 atoms): 526 s on 32 vCPUs (AMD EPYC 9755).", "r²SCAN with spin–orbit coupling phonons and phonon-limited resistivity, in the DFT code (6 atoms): 7,991 s on 32 vCPUs (Intel Xeon)."]}